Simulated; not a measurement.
{"series": "On fluorinated α-Al₂O₃(0001), with 10.2 F per nm², one Al atom takes one OiPr after another", "what_changes": "their number", "about": "These values are gathered from the members' own records, and the series may have further members that aren't given here. A pair of members is compared in the methods that have both. The methods disagree on it if two put it in opposite orders, each by more than any stated margin, and it's otherwise too close to tell if one is within that margin. Signs are counted likewise. A percentage is null where the mean size is within the margin. Agreement between methods doesn't show that they're right.", "quantities": [{"quantity": "the energy to take up the last ligand from its acid, in eV", "methods_and_checks": ["A model of a step in thermal atomic layer etching. Materials and reagents are varied systematically, so this pair needn't be a known or workable etch. Each value is the energy of its equation's right side less the left, so a large positive one is a very unfavourable step. What isn't in square brackets is a gas. Each gas is the one written molecule, though some would condense or form dimers, as those of Al and Ga do strongly. Plane-wave PAW DFT, with no zero-point terms. Learned potentials proposed the structures, r²SCAN+rVV10 converged them, and any other method is a single point on those. RPBE has no dispersion term, so can put a state that dispersion binds, as it does a large adsorbed molecule, far too high. This sort missed our check against the temperatures at which chlorosilanes and TiCl₄ begin to etch fluoride powders, which tests only an order. Over 17 cases, the energy of an atom's whole removal from one flat face in r²SCAN+rVV10 put 28 of 38 like pairs (74%) in the measured order, where the mark was 75% and chance gives 50%. Those cases rest on seven slabs, and no other ligand or sort of surface was tested. With two or more ligands on the atom, one search alone can miss a far lower form. "], "members": [{"member": "1", "note": "[surface] + iPrOH → [Al with 1 OiPr] + HF. It starts from a rebuilt surface, 0.97 eV below the prepared one in r²SCAN+rVV10, in which the Al atom has moved 5.5 Å and has 3 F and 3 O as neighbours. OiPr is isopropoxide. Its own record lists a doubt.", "r²SCAN+rVV10": -0.63, "HSE06-D3(BJ)": -0.74, "rev-vdW-DF2": -0.61, "RPBE": -0.06, "ωB97M-V": -0.71}, {"member": "2", "note": "[Al with 1 OiPr] + iPrOH → [Al with 2 OiPr] + HF. It starts from a rebuilt surface, 0.97 eV below the prepared one in r²SCAN+rVV10, in which the Al atom has moved 5.5 Å and has 3 F and 3 O as neighbours. OiPr is isopropoxide. Its own record lists a doubt.", "r²SCAN+rVV10": -0.36, "HSE06-D3(BJ)": -0.45, "rev-vdW-DF2": -0.34, "RPBE": 0.32, "ωB97M-V": -0.45}, {"member": "3", "note": "[Al with 2 OiPr] + iPrOH → [Al with 3 OiPr] + HF. It starts from a rebuilt surface, 0.97 eV below the prepared one in r²SCAN+rVV10, in which the Al atom has moved 5.5 Å and has 3 F and 3 O as neighbours. OiPr is isopropoxide. Its own record lists a doubt.", "r²SCAN+rVV10": 0.14, "HSE06-D3(BJ)": 0.04, "rev-vdW-DF2": 0.13, "RPBE": 0.89, "ωB97M-V": 0.01}], "agreement": {"margin": 0.03, "all methods but RPBE": {"on_each_member's_sign": {"agree": 2, "disagree": 0, "too_close_to_tell": 1}, "on_each_pair's_order": {"agree": 3, "disagree": 0}}, "all methods": {"on_each_member's_sign": {"agree": 1, "disagree": 1, "too_close_to_tell": 1}, "on_each_pair's_order": {"agree": 3, "disagree": 0}}, "HSE06-D3(BJ) against r²SCAN+rVV10": {"on_each_member's_sign": {"agree": 3, "disagree": 0}, "on_each_pair's_order": {"agree": 3, "disagree": 0}, "mean_difference": -0.1, "mean_absolute_difference_as_percent_of_the_mean_size": 26.5, "mean_absolute_difference_in_changes_between_members_as_percent_of_their_mean_size": 2.6}, "rev-vdW-DF2 against r²SCAN+rVV10": {"on_each_member's_sign": {"agree": 3, "disagree": 0}, "on_each_pair's_order": {"agree": 3, "disagree": 0}, "mean_difference": 0.01, "mean_absolute_difference_as_percent_of_the_mean_size": 4.4, "mean_absolute_difference_in_changes_between_members_as_percent_of_their_mean_size": 3.9}, "ωB97M-V against r²SCAN+rVV10": {"on_each_member's_sign": {"agree": 2, "disagree": 0, "too_close_to_tell": 1}, "on_each_pair's_order": {"agree": 3, "disagree": 0}, "mean_difference": -0.1, "mean_absolute_difference_as_percent_of_the_mean_size": 26.5, "mean_absolute_difference_in_changes_between_members_as_percent_of_their_mean_size": 6.5}, "RPBE against r²SCAN+rVV10": {"on_each_member's_sign": {"agree": 2, "disagree": 1}, "on_each_pair's_order": {"agree": 3, "disagree": 0}, "mean_difference": 0.667, "mean_absolute_difference_as_percent_of_the_mean_size": 177.0, "mean_absolute_difference_in_changes_between_members_as_percent_of_their_mean_size": 23.4}}}, {"quantity": "the energy for the atom to leave with its ligands, in eV", "methods_and_checks": ["A model of a step in thermal atomic layer etching. Materials and reagents are varied systematically, so this pair needn't be a known or workable etch. Each value is the energy of its equation's right side less the left, so a large positive one is a very unfavourable step. What isn't in square brackets is a gas. Each gas is the one written molecule, though some would condense or form dimers, as those of Al and Ga do strongly. Plane-wave PAW DFT, with no zero-point terms. Learned potentials proposed the structures, r²SCAN+rVV10 converged them, and any other method is a single point on those. RPBE has no dispersion term, so can put a state that dispersion binds, as it does a large adsorbed molecule, far too high. This sort missed our check against the temperatures at which chlorosilanes and TiCl₄ begin to etch fluoride powders, which tests only an order. Over 17 cases, the energy of an atom's whole removal from one flat face in r²SCAN+rVV10 put 28 of 38 like pairs (74%) in the measured order, where the mark was 75% and chance gives 50%. Those cases rest on seven slabs, and no other ligand or sort of surface was tested. With two or more ligands on the atom, one search alone can miss a far lower form. "], "members": [{"member": "1", "note": "[Al with 1 OiPr] → [vacancy] + AlF₂(OiPr). It starts from a rebuilt surface, 0.97 eV below the prepared one in r²SCAN+rVV10, in which the Al atom has moved 5.5 Å and has 3 F and 3 O as neighbours. Its own record lists a doubt.", "r²SCAN+rVV10": 5.56, "HSE06-D3(BJ)": 5.46, "rev-vdW-DF2": 4.94, "RPBE": 3.46, "ωB97M-V": 5.46}, {"member": "2", "note": "[Al with 2 OiPr] → [vacancy] + AlF(OiPr)₂. It starts from a rebuilt surface, 0.97 eV below the prepared one in r²SCAN+rVV10, in which the Al atom has moved 5.5 Å and has 3 F and 3 O as neighbours. Its own record lists a doubt.", "r²SCAN+rVV10": 6.41, "HSE06-D3(BJ)": 6.37, "rev-vdW-DF2": 5.75, "RPBE": 3.74, "ωB97M-V": 6.38}, {"member": "3", "note": "[Al with 3 OiPr] → [vacancy] + Al(OiPr)₃. It starts from a rebuilt surface, 0.97 eV below the prepared one in r²SCAN+rVV10, in which the Al atom has moved 5.5 Å and has 3 F and 3 O as neighbours. Its own record lists a doubt.", "r²SCAN+rVV10": 6.8, "HSE06-D3(BJ)": 6.83, "rev-vdW-DF2": 6.13, "RPBE": 3.47, "ωB97M-V": 6.87}], "agreement": {"margin": 0.03, "all methods but RPBE": {"on_each_member's_sign": {"agree": 3, "disagree": 0}, "on_each_pair's_order": {"agree": 3, "disagree": 0}}, "all methods": {"on_each_member's_sign": {"agree": 3, "disagree": 0}, "on_each_pair's_order": {"agree": 1, "disagree": 1, "too_close_to_tell": 1}}, "HSE06-D3(BJ) against r²SCAN+rVV10": {"on_each_member's_sign": {"agree": 3, "disagree": 0}, "on_each_pair's_order": {"agree": 3, "disagree": 0}, "mean_difference": -0.0367, "mean_absolute_difference_as_percent_of_the_mean_size": 0.9, "mean_absolute_difference_in_changes_between_members_as_percent_of_their_mean_size": 10.5}, "rev-vdW-DF2 against r²SCAN+rVV10": {"on_each_member's_sign": {"agree": 3, "disagree": 0}, "on_each_pair's_order": {"agree": 3, "disagree": 0}, "mean_difference": -0.65, "mean_absolute_difference_as_percent_of_the_mean_size": 10.4, "mean_absolute_difference_in_changes_between_members_as_percent_of_their_mean_size": 4.0}, "ωB97M-V against r²SCAN+rVV10": {"on_each_member's_sign": {"agree": 3, "disagree": 0}, "on_each_pair's_order": {"agree": 3, "disagree": 0}, "mean_difference": -0.02, "mean_absolute_difference_as_percent_of_the_mean_size": 1.1, "mean_absolute_difference_in_changes_between_members_as_percent_of_their_mean_size": 13.7}, "RPBE against r²SCAN+rVV10": {"on_each_member's_sign": {"agree": 3, "disagree": 0}, "on_each_pair's_order": {"agree": 1, "disagree": 1, "too_close_to_tell": 1}, "mean_difference": -2.7, "mean_absolute_difference_as_percent_of_the_mean_size": 43.2, "mean_absolute_difference_in_changes_between_members_as_percent_of_their_mean_size": 99.2}}}, {"quantity": "the energy of the whole removal from this site, in eV", "methods_and_checks": ["A model of a step in thermal atomic layer etching. Materials and reagents are varied systematically, so this pair needn't be a known or workable etch. Each value is the energy of its equation's right side less the left, so a large positive one is a very unfavourable step. What isn't in square brackets is a gas. Each gas is the one written molecule, though some would condense or form dimers, as those of Al and Ga do strongly. Plane-wave PAW DFT, with no zero-point terms. Learned potentials proposed the structures, r²SCAN+rVV10 converged them, and any other method is a single point on those. RPBE has no dispersion term, so can put a state that dispersion binds, as it does a large adsorbed molecule, far too high. This sort missed our check against the temperatures at which chlorosilanes and TiCl₄ begin to etch fluoride powders, which tests only an order. Over 17 cases, the energy of an atom's whole removal from one flat face in r²SCAN+rVV10 put 28 of 38 like pairs (74%) in the measured order, where the mark was 75% and chance gives 50%. Those cases rest on seven slabs, and no other ligand or sort of surface was tested. With two or more ligands on the atom, one search alone can miss a far lower form. "], "members": [{"member": "1", "note": "[surface] + iPrOH → [vacancy] + AlF₂(OiPr) + HF. It starts from a rebuilt surface, 0.97 eV below the prepared one in r²SCAN+rVV10, in which the Al atom has moved 5.5 Å and has 3 F and 3 O as neighbours. Its own record lists a doubt.", "r²SCAN+rVV10": 4.92, "HSE06-D3(BJ)": 4.72, "rev-vdW-DF2": 4.34, "RPBE": 3.39, "ωB97M-V": 4.75}, {"member": "2", "note": "[surface] + 2 iPrOH → [vacancy] + AlF(OiPr)₂ + 2 HF. It starts from a rebuilt surface, 0.97 eV below the prepared one in r²SCAN+rVV10, in which the Al atom has moved 5.5 Å and has 3 F and 3 O as neighbours. Its own record lists a doubt.", "r²SCAN+rVV10": 5.41, "HSE06-D3(BJ)": 5.18, "rev-vdW-DF2": 4.81, "RPBE": 3.99, "ωB97M-V": 5.21}, {"member": "3", "note": "[surface] + 3 iPrOH → [vacancy] + Al(OiPr)₃ + 3 HF. It starts from a rebuilt surface, 0.97 eV below the prepared one in r²SCAN+rVV10, in which the Al atom has moved 5.5 Å and has 3 F and 3 O as neighbours. Its own record lists a doubt.", "r²SCAN+rVV10": 5.95, "HSE06-D3(BJ)": 5.67, "rev-vdW-DF2": 5.31, "RPBE": 4.62, "ωB97M-V": 5.71}], "agreement": {"margin": 0.03, "all methods but RPBE": {"on_each_member's_sign": {"agree": 3, "disagree": 0}, "on_each_pair's_order": {"agree": 3, "disagree": 0}}, "all methods": {"on_each_member's_sign": {"agree": 3, "disagree": 0}, "on_each_pair's_order": {"agree": 3, "disagree": 0}}, "HSE06-D3(BJ) against r²SCAN+rVV10": {"on_each_member's_sign": {"agree": 3, "disagree": 0}, "on_each_pair's_order": {"agree": 3, "disagree": 0}, "mean_difference": -0.237, "mean_absolute_difference_as_percent_of_the_mean_size": 4.4, "mean_absolute_difference_in_changes_between_members_as_percent_of_their_mean_size": 7.8}, "rev-vdW-DF2 against r²SCAN+rVV10": {"on_each_member's_sign": {"agree": 3, "disagree": 0}, "on_each_pair's_order": {"agree": 3, "disagree": 0}, "mean_difference": -0.607, "mean_absolute_difference_as_percent_of_the_mean_size": 11.2, "mean_absolute_difference_in_changes_between_members_as_percent_of_their_mean_size": 5.8}, "ωB97M-V against r²SCAN+rVV10": {"on_each_member's_sign": {"agree": 3, "disagree": 0}, "on_each_pair's_order": {"agree": 3, "disagree": 0}, "mean_difference": -0.203, "mean_absolute_difference_as_percent_of_the_mean_size": 3.7, "mean_absolute_difference_in_changes_between_members_as_percent_of_their_mean_size": 6.8}, "RPBE against r²SCAN+rVV10": {"on_each_member's_sign": {"agree": 3, "disagree": 0}, "on_each_pair's_order": {"agree": 3, "disagree": 0}, "mean_difference": -1.43, "mean_absolute_difference_as_percent_of_the_mean_size": 26.3, "mean_absolute_difference_in_changes_between_members_as_percent_of_their_mean_size": 19.4}}}]}